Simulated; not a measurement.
{"formula": "Gd2InSbO7", "space_group": "Imma", "property": "Mössbauer parameters", "of": {"nucleus": "155Gd"}, "method": {"name": "r²SCAN", "program": "dft", "known_error": "In our tests its isomer shifts missed 17 measured ones by 0.02 mm/s on average, of a range of 0.7."}, "notes": ["The parameters are for atoms at rest. Velocities are for the γ ray of 86.5 keV. The coupling is eQVzz, for the ground level's tabulated quadrupole moment Q of +1270 mb (Stone, IAEA, INDC(NDS)-0833, 2021). A site's number counts its element's sites in the structure's order.", "The isomer shift is against a source in SmPd₃, from the density at the nucleus by a straight line that is fitted to the measured shifts of 17 sites. Thirteen of those sites are in closely related silicides, and none is in an oxide. In our tests on three metals, Vzz was 0.4 to 1.6 times the measured one.", "Spin–orbit coupling is left out, which can move the gradients at and beside Gd, In and Sb. In our tests it moved some heavy elements' by next to nothing, and Bi's in Bi₂Se₃ by over half.", "The gradients are those of the magnetic state, whose order, uneven filling of the orbitals or slight distortion can give a site a gradient or an asymmetry that the structure's symmetry forbids.", "Where the asymmetry is near 1, the signs and Vzz's axis say little.", "The remaining notes are on the crystal's structure and ground state.", "The gap in r²SCAN is typically 20 to 30% too narrow, by our tests.", "r²SCAN can choose the wrong magnetic order, or give one to a crystal that really has none."], "values": {"sites": {"Gd1": {"isomer_shift_mm_per_s": 0.59, "quadrupole_coupling_mm_per_s": -6.93, "Vzz_1e21_V_per_m2": -15.7, "asymmetry": 0.93, "Vzz_axis": "at 27° to its shortest bond (to O)"}, "Gd2": {"isomer_shift_mm_per_s": 0.57, "quadrupole_coupling_mm_per_s": -11.13, "Vzz_1e21_V_per_m2": -25.3, "asymmetry": 0.68, "Vzz_axis": "towards a neighbouring O"}}, "mean_isomer_shift_mm_per_s": 0.58}, "structure": {"cell": {"a": 7.346, "b": 7.518, "c": 10.493}, "sites": [["Gd", "4a", 0, 0, 0], ["Gd", "4c", 0.25, 0.25, 0.25], ["In", "4d", 0.25, 0.25, 0.75], ["Sb", "4b", 0, 0, 0.5], ["O", "4e", 0, 0.25, 0.1287], ["O", "4e", 0, 0.25, 0.4345], ["O", "4e", 0, 0.25, 0.8534], ["O", "16j", 0.1991, 0.0251, 0.6247]], "relaxed_in": "r²SCAN", "starting_structure": "a calculated one from the Materials Project"}, "ground_state": {"method": "r²SCAN", "program": "dft", "energy_above_hull_meV_per_atom": 0, "magnetic_order": "ferrimagnetic"}, "notes_on_the_results": {"notes": ["No hyperfine field is given, since in our tests at Eu and Gd its contact part was 3 to 8 times the whole measured field.", "The remaining notes are on the crystal's structure and ground state.", "Its opposed Gd moments are equal, as in an antiferromagnet, and it counts as ferrimagnetic only because no symmetry relates their sites."]}, "run_times": {"this_property": ["r²SCAN single point with electric field gradients (22 atoms, 5×5×5 k-mesh, spin-polarised): 51 s on 16 vCPUs (Intel Xeon)."]}}